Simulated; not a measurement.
{"material": "amorphous SiO₂/largely crystalline HfO₂ with an oxide layer of 75% U and 25% Te", "family": "dipole layers between amorphous silica and largely crystalline hafnia", "design": {"dopant": "Te", "codopant": "U", "share": 75}, "added_cations_1e14_per_cm2": {"Te": 1.81, "U": 5.44}, "method": "Learned potentials made this structure. NEP89 quenched the two films, and PET-MAD relaxed them, and then, with every mass set to 25 u, melted the middle of the stack at 5000 K, held it at 3200 K for 4.5 ps, cooled it to 1400 K in 9 ps and then to 100 K, and relaxed it. r²SCAN at 500 eV (PAW, Γ point, dipole correction) then relaxed it for up to 12 steps, towards 0.12 eV/Å. Atoms tagged 0 stayed where the potentials put them, and those tagged 2 moved as one body. The undoped stacks' and crystalline oxides' values were calculated beforehand in the DFT code, with the same PAW files. A threshold shift is the vacuum step of a blank, which is the same stack with a layer of HfO₂, less this stack's.", "check_against_measurements": "This method missed its check: for six elements, differences between mean shifts were 0.32 V off, where 0.25 was allowed and predicting no change gives 0.44. That supports a large change's direction, and not its size. The other quantities are unchecked. No measured shift was compared for Te. No measured shift was compared for U.", "limits": "There is no silicon channel, gate metal or fixed charge, and the layer was put at the interface by hand. The potentials have no explicit long-range electrostatics. PET-MAD's energies favour large dipoles more than r²SCAN's do, so it probably exaggerates differences between layers. The slab's free faces can set its gap. The melt's height is fixed by an assumed volume for each oxide, which the added thickness mostly repeats.", "note": "This is one small glass. Its step scatters from glass to glass by 0.6 to 1.2 V, depending on the layer, so only the mean of many is a prediction. A state's shares are as the DFT code divides it among the atoms, and another division would give other shares.", "zero_of_the_shifts": "The blank only adds HfO₂ to HfO₂, which should shift nothing, yet its vacuum step lies 0.26 ± 0.05 V from that of the stack with no layer, for an unknown cause. So the zero of these shifts is unsure by about that much, and those from the blank were mostly more negative than the measured ones.", "threshold_shift_of_all_cells_V": {"mean": -0.305, "standard_error": 0.071, "cells": 121, "mean_from_the_stack_with_no_layer": -0.029}, "left_out_of_the_mean_because": "the gap was under 0.2 eV", "r2SCAN": {"vacuum_step_hafnia_less_silica_eV": 0.09, "slab_gap_eV": 0.199, "highest_filled_state_shares": {"Si": 0.0, "O": 0.96, "Hf": 0.04, "U": 0.0, "Te": 0.0}, "lowest_empty_state_shares": {"Si": 0.0, "O": 0.09, "Hf": 0.0, "U": 0.91, "Te": 0.0}, "threshold_shift_V": -1.885, "largest_force_left_eV_per_angstrom": 0.088, "dopants": {"Te": {"effective_coordination_number": 3.4, "oxygen_bond_angstrom": 1.937, "share_of_its_oxygens_on_Si": 0.0, "share_of_its_oxygens_on_Hf": 1.0}, "U": {"effective_coordination_number": 4.32, "oxygen_bond_angstrom": 2.003, "share_of_its_oxygens_on_Si": 0.09, "share_of_its_oxygens_on_Hf": 0.52}}, "Si_O_Si_bridges": 45, "oxygens_on_one_Si": 6, "O_O_bonds": 0}, "structure_from_the_learned_potentials": {"cell_angstrom": [10.5, 10.5, 30.0], "elements": "Si O O Si O O Si O O O O O O O O O O O Si Si O Si O O O O Si Si O O Si O O Si Si O Si O Si Si O O O O Si Si O O O O O O O Si Si O O O Si Si Si O O Si O O O Si O O O Si O O O O Hf O O O O Hf O O O O Hf O O O O O O Hf O Hf O O Hf O O O O Hf Hf Hf Hf Hf O Hf Hf Hf Hf O Hf Hf Hf O Hf O O O O Hf O Hf O O O O O O O O O O Hf O O Hf O Hf O O O U O O Te O O O Te O O O U O O U O U U O O O O O O O O O O U", "tags": "001001101000110110010000100110111011001001111000011011011100100101110101111211211112112222121222212212221121211121221122111221112212122211222112111111111111111111111111111111", "positions_angstrom": [[9.808, 4.388, 5.869], [6.827, 3.411, 7.663], [9.631, 6.663, 11.933], [0.954, 9.727, 6.316], [6.502, 7.398, 5.321], [4.882, 6.794, 9.78], [3.01, 4.543, 9.084], [2.878, 5.903, 8.225], [8.569, 7.601, 9.651], [0.759, 0.532, 5.331], [5.803, 4.938, 5.873], [9.678, 7.114, 7.324], [5.536, 5.294, 12.089], [4.452, 1.179, 11.495], [9.866, 4.404, 7.484], [2.863, 8.331, 8.998], [10.322, 1.107, 11.945], [4.779, 7.23, 7.158], [6.358, 0.833, 6.305], [7.491, 9.573, 12.363], [8.28, 4.0, 5.475], [10.03, 7.358, 5.761], [0.396, 3.266, 5.376], [7.738, 0.859, 7.203], [6.434, 4.336, 9.973], [0.888, 8.255, 5.635], [6.811, 3.658, 6.066], [9.571, 7.9, 10.906], [3.889, 7.273, 12.185], [4.859, 0.7, 7.021], [10.479, 3.926, 8.937], [2.848, 3.859, 13.412], [6.442, 2.66, 12.063], [3.263, 0.778, 7.455], [5.819, 3.324, 8.883], [3.329, 4.957, 10.646], [3.914, 7.117, 8.501], [10.159, 9.804, 7.339], [5.965, 1.382, 11.064], [6.037, 6.415, 6.516], [4.265, 3.652, 8.482], [8.078, 2.507, 14.894], [6.035, 1.859, 9.537], [1.595, 3.843, 8.847], [4.385, 6.111, 11.206], [0.844, 1.93, 6.181], [7.196, 6.24, 7.674], [6.655, 10.052, 5.324], [10.175, 5.834, 5.195], [0.979, 0.049, 9.631], [9.914, 5.062, 9.954], [2.39, 1.992, 6.744], [0.607, 8.154, 10.44], [3.129, 0.84, 10.646], [7.415, 8.677, 5.718], [8.913, 9.138, 11.704], [10.162, 2.587, 9.814], [3.402, 0.869, 9.049], [9.21, 0.554, 7.85], [8.287, 7.394, 8.093], [10.305, 1.027, 10.305], [6.299, 2.237, 5.46], [8.869, 8.301, 5.073], [1.812, 9.127, 9.99], [10.222, 1.77, 7.381], [8.155, 4.57, 11.991], [6.756, 0.016, 11.259], [6.656, 4.255, 11.559], [7.6, 8.695, 7.36], [9.018, 0.434, 9.454], [2.43, 9.941, 6.985], [9.641, 5.097, 11.56], [2.158, 1.122, 13.842], [6.097, 0.9, 16.246], [10.168, 6.377, 16.962], [6.295, 9.016, 24.915], [7.982, 4.554, 20.613], [7.808, 0.164, 13.556], [2.797, 9.019, 24.917], [10.485, 2.337, 14.342], [4.937, 10.047, 13.813], [1.249, 2.575, 12.644], [3.162, 2.168, 16.684], [4.542, 6.613, 22.913], [2.758, 9.817, 11.13], [6.662, 8.306, 12.893], [4.54, 2.616, 24.489], [9.793, 6.577, 24.874], [1.044, 9.338, 23.104], [2.793, 3.764, 24.927], [7.432, 2.752, 20.252], [6.291, 1.323, 24.86], [5.092, 6.552, 18.441], [2.794, 10.453, 23.384], [1.036, 1.368, 22.904], [6.296, 10.454, 23.387], [4.539, 1.363, 22.903], [0.629, 5.915, 19.253], [9.795, 10.458, 23.39], [9.795, 9.021, 24.922], [3.393, 9.813, 17.409], [4.544, 9.336, 23.098], [8.044, 1.367, 22.908], [4.545, 7.87, 24.494], [1.071, 1.125, 20.772], [8.083, 0.972, 20.661], [1.041, 2.616, 24.494], [1.01, 4.319, 20.554], [6.288, 3.764, 24.917], [7.114, 9.764, 17.192], [3.462, 2.78, 18.995], [10.136, 0.665, 17.612], [8.046, 7.87, 24.494], [6.297, 5.428, 21.241], [6.292, 5.204, 23.393], [2.792, 5.205, 23.4], [4.476, 6.02, 20.557], [4.398, 1.963, 14.374], [1.044, 7.872, 24.499], [9.792, 1.325, 24.865], [1.148, 0.763, 18.821], [2.742, 10.441, 21.269], [4.393, 6.511, 14.71], [9.794, 5.207, 23.4], [8.047, 6.616, 22.912], [1.509, 5.425, 17.531], [9.808, 0.101, 21.238], [4.017, 8.089, 20.098], [8.044, 4.09, 23.107], [8.048, 9.338, 23.102], [2.732, 5.357, 21.244], [2.794, 6.577, 24.87], [9.876, 2.625, 17.037], [2.79, 1.322, 24.855], [1.043, 4.091, 23.112], [6.297, 6.574, 24.865], [9.678, 0.348, 14.352], [6.428, 10.46, 21.231], [4.539, 4.087, 23.102], [8.042, 2.618, 24.494], [9.791, 3.767, 24.926], [4.575, 10.082, 20.518], [9.75, 5.112, 21.316], [1.04, 6.618, 22.916], [1.329, 6.851, 14.731], [3.573, 4.241, 15.105], [8.022, 7.989, 17.454], [8.247, 5.507, 18.868], [9.877, 3.703, 15.516], [2.154, 2.06, 11.005], [8.741, 0.037, 16.083], [10.257, 2.681, 20.483], [9.291, 7.073, 18.592], [0.222, 4.25, 12.371], [2.404, 2.689, 20.711], [5.63, 8.658, 16.132], [2.962, 0.533, 15.568], [0.125, 9.003, 17.449], [10.252, 9.012, 14.222], [6.291, 1.976, 14.569], [5.783, 9.444, 18.697], [0.788, 8.172, 15.838], [4.304, 8.144, 17.851], [2.367, 7.24, 17.27], [5.634, 3.966, 15.033], [0.831, 0.293, 15.907], [4.427, 1.126, 19.379], [2.798, 9.092, 14.96], [1.247, 4.285, 15.775], [3.587, 4.842, 16.869], [8.385, 0.297, 18.698], [4.488, 4.311, 19.509], [1.709, 3.797, 18.608], [4.756, 8.214, 13.998]]}, "structure_after_r2SCAN": {"cell_angstrom": [10.5, 10.5, 30.0], "elements": "Si O O Si O O Si O O O O O O O O O O O Si Si O Si O O O O Si Si O O Si O O Si Si O Si O Si Si O O O O Si Si O O O O O O O Si Si O O O Si Si Si O O Si O O O Si O O O Si O O O O Hf O O O O Hf O O O O Hf O O O O O O Hf O Hf O O Hf O O O O Hf Hf Hf Hf Hf O Hf Hf Hf Hf O Hf Hf Hf O Hf O O O O Hf O Hf O O O O O O O O O O Hf O O Hf O Hf O O O U O O Te O O O Te O O O U O O U O U U O O O O O O O O O O U", "tags": "001001101000110110010000100110111011001001111000011011011100100101110101111211211112112222121222212212221121211121221122111221112212122211222112111111111111111111111111111111", "positions_angstrom": [[9.808, 4.388, 5.869], [6.827, 3.411, 7.663], [9.611, 6.65, 11.935], [0.954, 9.727, 6.316], [6.502, 7.398, 5.321], [4.876, 6.773, 9.782], [3.002, 4.535, 9.071], [2.878, 5.903, 8.225], [8.56, 7.585, 9.653], [0.759, 0.532, 5.331], [5.803, 4.938, 5.873], [9.678, 7.114, 7.324], [5.535, 5.248, 12.081], [4.447, 1.163, 11.479], [9.866, 4.404, 7.484], [2.859, 8.325, 8.996], [10.307, 1.094, 11.949], [4.779, 7.23, 7.158], [6.358, 0.833, 6.305], [7.461, 9.529, 12.323], [8.28, 4.0, 5.475], [10.03, 7.358, 5.761], [0.396, 3.266, 5.376], [7.738, 0.859, 7.203], [6.442, 4.314, 9.963], [0.888, 8.255, 5.635], [6.811, 3.658, 6.066], [9.566, 7.882, 10.904], [3.887, 7.222, 12.19], [4.859, 0.7, 7.021], [10.476, 3.919, 8.934], [2.84, 3.784, 13.436], [6.46, 2.619, 12.029], [3.263, 0.778, 7.455], [5.815, 3.311, 8.874], [3.319, 4.934, 10.639], [3.914, 7.117, 8.501], [10.159, 9.804, 7.339], [5.956, 1.349, 11.031], [6.037, 6.415, 6.516], [4.265, 3.652, 8.482], [8.116, 2.462, 14.819], [6.021, 1.838, 9.511], [1.591, 3.835, 8.834], [4.387, 6.067, 11.195], [0.844, 1.93, 6.181], [7.196, 6.24, 7.674], [6.655, 10.052, 5.324], [10.175, 5.834, 5.195], [0.958, 0.024, 9.638], [9.904, 5.054, 9.95], [2.39, 1.992, 6.744], [0.603, 8.121, 10.438], [3.122, 0.814, 10.64], [7.415, 8.677, 5.718], [8.899, 9.125, 11.685], [10.172, 2.582, 9.826], [3.398, 0.849, 9.047], [9.21, 0.554, 7.85], [8.287, 7.394, 8.093], [10.299, 1.018, 10.304], [6.299, 2.237, 5.46], [8.869, 8.301, 5.073], [1.798, 9.107, 9.988], [10.222, 1.77, 7.381], [8.158, 4.539, 11.986], [6.718, -0.033, 11.222], [6.665, 4.219, 11.544], [7.6, 8.695, 7.36], [9.008, 0.44, 9.453], [2.43, 9.941, 6.985], [9.636, 5.087, 11.555], [2.174, 1.006, 13.715], [6.103, 0.759, 16.16], [10.219, 6.319, 16.944], [6.315, 8.951, 24.838], [7.984, 4.495, 20.583], [7.79, 0.115, 13.514], [2.816, 8.954, 24.84], [10.555, 2.333, 14.334], [4.894, 9.92, 13.894], [1.262, 2.581, 12.618], [3.146, 2.141, 16.417], [4.561, 6.548, 22.836], [2.744, 9.797, 11.124], [6.621, 8.254, 12.834], [4.559, 2.551, 24.412], [9.813, 6.512, 24.797], [1.063, 9.273, 23.027], [2.813, 3.699, 24.85], [7.449, 2.705, 20.143], [6.31, 1.258, 24.783], [5.062, 6.505, 18.426], [2.813, 10.388, 23.307], [1.055, 1.303, 22.827], [6.315, 10.389, 23.31], [4.559, 1.298, 22.827], [0.636, 5.884, 19.231], [9.814, 10.392, 23.313], [9.815, 8.956, 24.845], [3.401, 9.867, 17.204], [4.564, 9.271, 23.021], [8.063, 1.302, 22.831], [4.565, 7.805, 24.417], [1.073, 1.045, 20.73], [8.128, 0.956, 20.64], [1.06, 2.55, 24.417], [1.015, 4.26, 20.558], [6.308, 3.699, 24.84], [7.235, 9.713, 17.19], [3.477, 2.747, 19.04], [10.202, 0.621, 17.553], [8.066, 7.805, 24.418], [6.311, 5.381, 21.17], [6.311, 5.139, 23.316], [2.812, 5.14, 23.323], [4.495, 5.98, 20.53], [4.468, 1.888, 14.252], [1.064, 7.807, 24.422], [9.811, 1.26, 24.788], [1.194, 0.746, 18.749], [2.749, 10.386, 21.191], [4.356, 6.314, 14.665], [9.813, 5.142, 23.324], [8.066, 6.551, 22.835], [1.554, 5.383, 17.552], [9.837, 0.015, 21.153], [3.997, 8.107, 19.98], [8.064, 4.025, 23.03], [8.067, 9.274, 23.025], [2.744, 5.318, 21.159], [2.813, 6.512, 24.793], [9.905, 2.596, 16.998], [2.809, 1.257, 24.778], [1.062, 4.026, 23.035], [6.316, 6.509, 24.788], [9.704, 0.331, 14.263], [6.473, 10.429, 21.142], [4.558, 4.022, 23.025], [8.061, 2.553, 24.417], [9.81, 3.702, 24.849], [4.592, 10.09, 20.499], [9.761, 5.058, 21.239], [1.059, 6.553, 22.839], [1.201, 6.744, 14.653], [3.614, 4.079, 15.145], [8.089, 7.933, 17.411], [8.279, 5.48, 18.834], [9.934, 3.687, 15.506], [2.144, 2.037, 10.981], [8.77, 0.014, 15.996], [10.257, 2.601, 20.45], [9.343, 7.007, 18.596], [0.225, 4.249, 12.365], [2.422, 2.631, 20.711], [5.618, 8.458, 16.1], [2.997, 0.401, 15.41], [0.165, 8.975, 17.356], [10.254, 8.99, 14.166], [6.351, 1.879, 14.54], [5.789, 9.398, 18.603], [0.772, 8.089, 15.759], [4.318, 8.128, 17.819], [2.423, 7.184, 17.198], [5.686, 3.812, 15.126], [0.871, 0.283, 15.805], [4.438, 1.064, 19.289], [2.785, 8.905, 14.847], [1.282, 4.257, 15.788], [3.614, 4.739, 16.885], [8.42, 0.227, 18.611], [4.525, 4.253, 19.508], [1.737, 3.744, 18.596], [4.764, 8.052, 14.007]]}, "run_times": ["melt and quench of 2 cells with the learned potential PET-MAD, 64 runs (174 atoms): 2,227 to 6,177 s each on 4 vCPUs (AMD EPYC, Intel Xeon).", "r²SCAN relaxation, 127 runs (174 atoms): 573 to 6,241 s each on 16 vCPUs (AMD EPYC, Intel Xeon).", "HSE06 single point, 4 runs (174 atoms): 844 to 1,177 s each on 16 vCPUs (AMD EPYC)."]}